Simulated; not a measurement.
{"formula": "FeTeS", "space_group": "Pmn2_1", "property": "Mössbauer parameters", "of": {"nucleus": "57Fe"}, "method": {"name": "r²SCAN", "program": "dft", "known_error": "In our tests its isomer shifts missed 37 measured ones by 0.07 mm/s on average, and its splittings were typically a quarter off, but far more in FeSi, FeP and FeSe and where d orbitals are nearly degenerate."}, "notes": ["The parameters are for atoms at rest. Velocities are for the γ ray of 14.41 keV. The splitting has the sign of eQVzz, for the excited level's tabulated quadrupole moment Q of +160 mb (Stone, IAEA, INDC(NDS)-0833, 2021).", "The isomer shift is against α-iron, at room temperature, from the density at the nucleus by a straight line that is fitted to the measured shifts of 37 sites.", "Spin–orbit coupling is left out, which can move the gradients at and beside Te. In our tests it moved some heavy elements' by next to nothing, and Bi's in Bi₂Se₃ by over half.", "Where the asymmetry is near 1, the signs and Vzz's axis say little."], "caution": "The crystal's structure or ground state is in some doubt; see the notes after the results.", "values": {"sites": {"Fe": {"isomer_shift_mm_per_s": 0.41, "quadrupole_splitting_mm_per_s": -0.48, "Vzz_1e21_V_per_m2": -2.6, "asymmetry": 0.84, "Vzz_axis": "along a"}}}, "structure": {"cell": {"a": 3.657, "b": 4.843, "c": 5.852}, "sites": [["Fe", "2a", 0, 0.2242, 0], ["Te", "2a", 0, 0.4643, 0.3736], ["S", "2a", 0, 0.0376, 0.6354]], "relaxed_in": "r²SCAN", "starting_structure": "a calculated one from the Open Quantum Materials Database"}, "ground_state": {"method": "r²SCAN", "program": "dft", "energy_above_hull_meV_per_atom": 171, "magnetic_order": "none"}, "notes_on_the_results": {"notes": ["By Löwdin's projections, Fe's d orbitals hold 7.06 electrons, and dxy + dx²−y² − (dxz + dyz)/2 − dz² is −0.06, with z along the axis of Vzz. These counts move charge from anions to cations, so they compare only between sites with like neighbours, and to about 0.03 electron. A positive imbalance makes Vzz more positive, but uneven p orbitals, which aren't counted, often outweigh it.", "The remaining notes are on the crystal's structure and ground state.", "Without spin–orbit coupling, a narrow gap in r²SCAN of a compound of Sb, Te, Hg or Tl can be too wide as well as too narrow."]}, "run_times": {"this_property": ["r²SCAN single point with electric field gradients (6 atoms, 360 k-points): 11 s on 4 vCPUs (AMD EPYC).", "r²SCAN single point (6 atoms, 360 k-points): 16 s on 4 vCPUs (AMD EPYC).", "Together these used 1.8 vCPU-minutes."]}}